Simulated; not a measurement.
{"formula": "Ti2Nb2C3", "space_group": "C2/m", "property": "shifts of the vibrations at Γ with pressure", "method": {"name": "harmonic modes at Γ, from force constants by perturbation theory in r²SCAN, in cells with 2% less and more volume, with the shape and atoms relaxed", "program": "The DFT code, with our own scripts for the modes and their slopes", "known_error": "In our only test on a metal, Sb, the slope was nearly twice the measured one, while in 14 insulators without moments, half of 62 measured slopes, all under 10 cm⁻¹ per GPa, were met within 0.4."}, "notes": ["A Grüneisen parameter is −d ln ν/d ln V, and a slope is that times the frequency over the bulk modulus, both at zero pressure and 0 K.", "In our tests on 20 non-magnetic metals in r²SCAN, 1.5 times the k-points along each axis changed the highest line's Grüneisen parameter by 3% or less in 18, and by 10 and 14% in the other two.", "In our tests, two codes' Grüneisen parameters differed by up to 0.15 for lines above 170 cm⁻¹, and mostly by up to 0.4 for those from 90 to 150, and none under 90 was compared.", "The cell's angles change too, so the axes' changes needn't add up to the volume's.", "The k-points can move a metal's low modes far: in our tests a denser mesh raised one by half in one metal, and made a large imaginary one real in another."], "caution": "Some of these results are doubtful; see the notes after them.", "values": {"highest_mode_slope_cm-1_per_GPa": 3.5, "highest_mode_gruneisen_parameter": 1.12, "least_gruneisen_parameter_of_modes_from_50_cm-1": 0.59, "modes": [{"frequency_cm-1": 189, "symmetry": "Ag", "allowed_in": "Raman", "gruneisen_parameter": 1.14, "slope_cm-1_per_GPa": 1.0, "kinetic_energy_and_motion": "Nb 90%"}, {"frequency_cm-1": 197, "symmetry": "Bg", "allowed_in": "Raman", "gruneisen_parameter": 0.59, "slope_cm-1_per_GPa": 0.5, "kinetic_energy_and_motion": "Nb 93%"}, {"frequency_cm-1": 240, "symmetry": "Ag", "allowed_in": "Raman", "gruneisen_parameter": 1.32, "slope_cm-1_per_GPa": 1.5, "kinetic_energy_and_motion": "Nb 83%, Ti 16%"}, {"frequency_cm-1": 243, "symmetry": "Au", "allowed_in": "infrared", "gruneisen_parameter": 1.2, "slope_cm-1_per_GPa": 1.3, "kinetic_energy_and_motion": "Ti 58%, Nb 38%"}, {"frequency_cm-1": 244, "symmetry": "Bu", "allowed_in": "infrared", "gruneisen_parameter": 1.4, "slope_cm-1_per_GPa": 1.6, "kinetic_energy_and_motion": "Ti 61%, Nb 36%"}, {"frequency_cm-1": 252, "symmetry": "Bg", "allowed_in": "Raman", "gruneisen_parameter": 1.76, "slope_cm-1_per_GPa": 2.0, "kinetic_energy_and_motion": "Ti 95%"}, {"frequency_cm-1": 314, "symmetry": "Ag", "allowed_in": "Raman", "gruneisen_parameter": 1.19, "slope_cm-1_per_GPa": 1.7, "kinetic_energy_and_motion": "Ti 86%"}, {"frequency_cm-1": 336, "symmetry": "Bu", "allowed_in": "infrared", "gruneisen_parameter": 1.41, "slope_cm-1_per_GPa": 2.2, "kinetic_energy_and_motion": "Ti 65%, Nb 34%"}, {"frequency_cm-1": 374, "symmetry": "Ag", "allowed_in": "Raman", "gruneisen_parameter": 1.57, "slope_cm-1_per_GPa": 2.7, "kinetic_energy_and_motion": "Ti 88%"}, {"frequency_cm-1": 526, "symmetry": "Bu", "allowed_in": "infrared", "gruneisen_parameter": 1.56, "slope_cm-1_per_GPa": 3.8, "kinetic_energy_and_motion": "C 89%; stretches Ti–C and Nb–C"}, {"frequency_cm-1": 562, "symmetry": "Bu", "allowed_in": "infrared", "gruneisen_parameter": 1.34, "slope_cm-1_per_GPa": 3.5, "kinetic_energy_and_motion": "C 88%; stretches Nb–C and Ti–C"}, {"frequency_cm-1": 580, "symmetry": "Au", "allowed_in": "infrared", "gruneisen_parameter": 1.36, "slope_cm-1_per_GPa": 3.6, "kinetic_energy_and_motion": "C 97%; stretches Ti–C"}, {"frequency_cm-1": 587, "symmetry": "Ag", "allowed_in": "Raman", "gruneisen_parameter": 1.22, "slope_cm-1_per_GPa": 3.3, "kinetic_energy_and_motion": "C 96%; stretches Ti–C and Nb–C"}, {"frequency_cm-1": 617, "symmetry": "Bg", "allowed_in": "Raman", "gruneisen_parameter": 1.13, "slope_cm-1_per_GPa": 3.2, "kinetic_energy_and_motion": "C 98%; stretches Nb–C and Ti–C"}, {"frequency_cm-1": 618, "symmetry": "Bu", "allowed_in": "infrared", "gruneisen_parameter": 1.09, "slope_cm-1_per_GPa": 3.1, "kinetic_energy_and_motion": "C 96%; stretches Nb–C and Ti–C"}, {"frequency_cm-1": 634, "symmetry": "Au", "allowed_in": "infrared", "gruneisen_parameter": 1.32, "slope_cm-1_per_GPa": 3.9, "kinetic_energy_and_motion": "C 88%; stretches Ti–C and Nb–C"}, {"frequency_cm-1": 660, "symmetry": "Ag", "allowed_in": "Raman", "gruneisen_parameter": 1.05, "slope_cm-1_per_GPa": 3.2, "kinetic_energy_and_motion": "C 98%; stretches Nb–C and Ti–C"}, {"frequency_cm-1": 689, "symmetry": "Bu", "allowed_in": "infrared", "gruneisen_parameter": 1.12, "slope_cm-1_per_GPa": 3.5, "kinetic_energy_and_motion": "C 99%; stretches Nb–C and Ti–C"}], "bulk_modulus_GPa": 216, "percent_change_of_axes_for_1_percent_of_volume": {"a": 0.37, "b": 0.34, "c": 0.32}}, "structure": {"cell": {"a": 10.194, "b": 3.116, "c": 5.384, "beta": 99.59}, "sites": [["Ti", "4i", 0.3736, 0, 0.1106], ["Nb", "4i", 0.1313, 0, 0.3661], ["C", "2a", 0, 0, 0], ["C", "4i", 0.2501, 0, 0.7535]], "relaxed_in": "r²SCAN", "starting_structure": "a calculated one from the Alexandria database"}, "ground_state": {"method": "r²SCAN", "program": "dft", "energy_above_hull_meV_per_atom": 11, "magnetic_order": "none"}, "notes_on_the_results": {"notes": ["If it's really a metal, free electrons largely hide the infrared lines.", "A separate calculation of its harmonic spectrum, by frozen waves, found no imaginary mode at its own wavevectors."]}, "run_times": {"this_property": ["r²SCAN relaxation in a fixed cell, 7 runs (7 atoms, 1,024 k-points): from 12 s (2 steps) to 36 s (4 steps) on 16 vCPUs (Intel Xeon), summing to 2.5 min.", "r²SCAN DFPT Γ-point phonons with their ground state, 3 runs (7 atoms, 1,024 k-points): 9.3 to 17 min each on 16 vCPUs (Intel Xeon), summing to 43 min.", "Together these used 12 vCPU-hours."]}}